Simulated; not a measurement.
{"step": "CH3CH2CH2CH3* → CH3CH2CH2CH2* + H*", "face": "Mo(110)", "about": "Part of a network of reactions for the thermal atomic layer deposition of Mo on itself. The slab was cut from the crystal at rev-vdW-DF2's lattice (a = 3.149 Å), and is 6.7 Å thick, with its lowest 50% of atoms held. In rev-vdW-DF2's tests of this slab with Cl, CO and an adatom, a finer k-mesh than the energies' moved an energy of adsorption by up to 0.03 eV (1.5%), a wider cell (where the site was the same) by 0.02 eV (0.8%), and more held layers by 0.02 eV (0.9%), where the percentages are of those energies' mean size. ", "method": "Plane-wave PAW DFT in our DFT code. rev-vdW-DF2 made the structures and vibrations, from starts that learned potentials proposed, and r²SCAN+rVV10, optB88-vdW and RPBE are single points on those structures. optB88-vdW is close kin to rev-vdW-DF2, so their agreement shows little, and RPBE has no dispersion, so it binds large fragments too weakly. A star marks what is adsorbed. Each fragment is alone in its cell on a clean face, where a film that grows is crowded and rough. Energies are electronic, with no zero-point energy unless they say so. The slab is Mo64, with its lowest 32 atoms held, in a cell of 1.12 nm² by 25 Å, with a dipole correction. Its k-mesh is 2×2 shifted for structures and 3×3 for energies, which are extrapolated from a Gaussian smearing of 0.2 eV. Each energy had a search for lower electronic states. rev-vdW-DF2's also tested for a magnet, and the other methods have spin only where it found one. Wavenumbers are with the slab held still, so by the reduced mass the stretch of a bond to one of its atoms is too low, by up to about half where that atom is much the lighter. Reactants and products are each at their lowest found, and apart, from runs that aren't among those timed here. Free molecules and solids were relaxed in rev-vdW-DF2 too, in cells and meshes of their own, and each method has one cutoff for them and the slab. Atoms count as bonded within 1.22 times the sum of their covalent radii plus 0.1 Å, and hollows of different stacking aren't told apart.", "search": "The learned potential PET-MAD began 18 scans and 40 guesses with the bonds half made, and refined the lowest, which it also tried at 24 other places. Another learned potential climbed from 32 copies of the lowest tops. DFT tried 4 of the lowest paths, and a lower one may exist. Moves between sites and conformers are taken to be faster than the step. One calculator jumped between all these structures, which is the likely cause of any warning on its trajectory's energy.", "known_errors": ["Against 15 barriers of small molecules on Ru, Rh, Ir and NiAl, derived from measurements (three are those of functionals that match molecular beams, one of them RPBE), the mean absolute error was 0.41 eV (46% of the mean size) in rev-vdW-DF2, 0.50 (55%) in r²SCAN+rVV10, 0.35 (39%) in optB88-vdW and 0.16 (18%) in RPBE. On average rev-vdW-DF2 put the 7 from the gas 0.56 eV (77%) too low, the 5 splittings on the surface 0.29 eV (31%) too low and the 3 recombinations 0.28 eV (22%) too high. In rev-vdW-DF2, 29 differences between them of over 0.2 eV (0.87 on average) were 58% off, and 86% had the right sign. So rev-vdW-DF2 missed our pass mark (0.2 eV and 25%, with differences under 50% off and 85% right in sign). RPBE met it. Trends between faces are barely tested. No measured case had a halogen, a precursor or a large ligand, or was on Mo or a silicide.", "A random 162 steps were searched again on PET-MAD alone, about three times as hard and from another seed. In rev-vdW-DF2 its top was over 0.1 eV lower (about 14% of a typical barrier) in 24, and that much higher in 11. Only 10 of the lower ones were converged saddles that lead to the products, and those were at most 0.5 eV lower.", "As a test of the program alone, VASP made r²SCAN+rVV10 single points on the same structures for 1099 steps of smaller fragments without spin. Its barriers differed from our DFT code's by a mean 0.004 eV (0.6% of their mean size), and by at most 0.03."], "outcome": "The top is a saddle that was converged on DFT's forces, with a negative curvature along its mode. DFT relaxations from its two sides gave the structures before and after it. Those could stop at 0.05 eV/Å, so either may be a shelf and no true minimum.", "top_above_the_reactants_eV": {"rev-vdW-DF2": 0.71, "r²SCAN+rVV10": 0.7, "optB88-vdW": 0.83, "RPBE": 0.89, "range": "0.19 eV, 24% of their mean size (0.13 eV without RPBE)"}, "top_above_the_free_molecule_eV": {"rev-vdW-DF2": 0.23, "r²SCAN+rVV10": 0.1, "optB88-vdW": 0.27, "RPBE": 1.25, "range": "1.15 eV, 249% of their mean size (0.17 eV without RPBE)", "signs": "agree"}, "reaction_energy_eV": {"rev-vdW-DF2": -0.75, "r²SCAN+rVV10": -0.9, "optB88-vdW": -0.59, "RPBE": -0.42, "range": "0.48 eV, 72% of their mean size (0.31 eV without RPBE)", "signs": "agree"}, "rates": {"about": "By transition-state theory, at kT/h over the highest in free energy of the top and the two sides, with no tunnelling, diffusion or count of equivalent paths. Where two fragments meet, a constant is per site, and is to be multiplied by both coverages. The adsorbate's atoms vibrate harmonically on a rigid slab, with imaginary modes and those under 50 cm⁻¹ raised to that, which understates the entropy of what is loosely bound.", "°C": [200, 300, 400], "forward": {"rev-vdW-DF2_zero_point_change_to_the_top_eV": -0.15, "rev-vdW-DF2_prefactor_over_the_top_at_300_°C_per_s": "9.9e+11", "log10_rate_constant_per_s": {"rev-vdW-DF2": [6.0, 7.1, 7.8], "r²SCAN+rVV10": [6.1, 7.2, 7.9], "optB88-vdW": [4.8, 6.1, 7.0], "RPBE": [4.1, 5.5, 6.5], "range": [2.0, 1.7, 1.4], "range_without_RPBE": [1.3, 1.1, 0.9]}}, "backward": {"rev-vdW-DF2_zero_point_change_to_the_top_eV": 0.0, "rev-vdW-DF2_prefactor_over_the_top_at_300_°C_per_s": "4.5e+13", "log10_rate_constant_per_s": {"rev-vdW-DF2": [-2.0, 0.8, 2.8], "r²SCAN+rVV10": [-3.4, -0.4, 1.8], "optB88-vdW": [-1.5, 1.2, 3.2], "RPBE": [-0.3, 2.2, 4.0], "range": [3.1, 2.6, 2.2], "range_without_RPBE": [1.9, 1.6, 1.4]}}, "from_the_gas": {"about": "Of an ideal gas that is trapped at every collision, and then either leaves or takes this step, on 15 sites a nm².", "collisions_per_site_and_s_at_10_Pa": [11000.0, 9600.0, 8900.0], "log10_chance_per_collision": {"rev-vdW-DF2": [-4.6, -4.3, -4.1], "r²SCAN+rVV10": [-3.3, -3.3, -3.2], "optB88-vdW": [-5.0, -4.7, -4.4], "RPBE": [-15.5, -13.3, -11.8], "range": [12.2, 10.0, 8.6], "range_without_RPBE": [1.7, 1.4, 1.2]}}}, "in_rev-vdW-DF2": {"apart": {"CH3CH2CH2CH3*": "no bond to the slab", "CH3CH2CH2CH2*": "C to 3 Mo; H to 1 Mo (×2); C to 1 Mo", "H*": "H to 3 Mo"}, "along_the_path": {"before": {"eV_against_the_top_on_the_structures_mesh": -0.66, "parting_C1–H4_Å": 1.11, "bonded": "no bond to the slab"}, "top": {"eV_against_the_top_on_the_structures_mesh": 0.0, "parting_C1–H4_Å": 1.53, "bonded": "C to 2 Mo; H to 3 Mo"}, "after": {"eV_against_the_top_on_the_structures_mesh": -1.13, "parting_C1–H4_Å": 2.56, "bonded": "C to 2 Mo; H to 3 Mo; C to 1 Mo; H to 1 Mo"}}, "at_the_top": {"bonds_to_the_slab_Å": {"C1–Mo(s)": [2.56, 2.62], "H4–Mo(s)": [1.93, 1.99, 2.09]}, "own_bonds_Å": {"C1–C5": 1.53, "C5–C8": 1.52, "C8–C11": 1.52}, "bader_charge_e": -0.42, "bader_charges_e": {"C1": -0.28, "C5": 0.05, "C8": 0.05, "C11": 0.03}, "work_function_eV": {"clean": 4.84, "with_it": 4.19}, "d_band_centre_of_the_bonded_atoms_when_clean_eV": -0.21, "largest_move_of_a_slab_atom_Å": 0.09, "wavenumbers_cm-1": "856i 12 58 87 99 139 202 237 243 314 408 558 688 821 852 928 975 995 1037 1050 1099 1153 1219 1240 1270 1311 1328 1347 1350 1363 1414 1443 1446 2635 2799 2896 2926 2927 2940 2949 3002 3013", "structure_Å": "C1 0.00 0.00 2.26; H2 0.66 0.88 2.38; H3 -1.04 0.38 2.36; H4 -0.04 -1.00 1.11; C5 0.31 -1.09 3.28; H6 1.36 -1.41 3.16; H7 0.24 -0.64 4.29; C8 -0.60 -2.31 3.23; H9 -0.51 -2.81 2.23; H10 -1.66 -2.00 3.31; C11 -0.25 -3.37 4.27; H12 -0.92 -4.24 4.18; H13 0.78 -3.73 4.13; H14 -0.34 -2.97 5.29; Mo(s) -1.43 -0.03 0.06; Mo(s) 1.33 -0.13 0.07; Mo(s) -0.50 -2.71 -0.01"}}, "notes": ["In RPBE the reactant lies above the free molecule at this structure, so that method's rates here mean little.", "No barrier was sought between the gas and its adsorbed state."], "run_times": ["a search for a fragment's poses with the learned potential PET-MAD (78 atoms): 337 s on 16 vCPUs (AMD EPYC).", "a search for a step's saddles with the learned potential PET-MAD (78 atoms): 900 s on 16 vCPUs (AMD EPYC).", "rev-vdW-DF2 search for a saddle and its ends in our DFT code, with the learned potential PET-MAD choosing the steps, 2 runs (78 atoms): 582 to 1,355 s each on 16 vCPUs (AMD EPYC).", "rev-vdW-DF2 relaxation of a slab in our DFT code (64 atoms): 29 s on 16 vCPUs (AMD EPYC).", "rev-vdW-DF2 single point on a slab in our DFT code, with a search for lower electronic states, 3 runs (64 to 78 atoms): 20 to 318 s each on 16 vCPUs (AMD EPYC).", "r²SCAN+rVV10 single point on a slab in our DFT code, with a search for lower electronic states, 2 runs (64 to 78 atoms): 141 to 166 s each on 16 vCPUs (AMD EPYC).", "optB88-vdW single point on a slab in our DFT code, with a search for lower electronic states, 2 runs (64 to 78 atoms): 41 to 54 s each on 16 vCPUs (AMD EPYC).", "RPBE single point on a slab in our DFT code, with a search for lower electronic states, 2 runs (64 to 78 atoms): 45 to 50 s each on 16 vCPUs (AMD EPYC).", "searches for saddles and their ends with a learned potential, and not DFT (78 atoms): 21 s on one shared H100.", "rev-vdW-DF2 force constants of an adsorbate by finite differences in our DFT code, 3 runs (78 atoms): 401 to 533 s each on 16 vCPUs (AMD EPYC)."]}